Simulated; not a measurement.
{"formula": "MnFeTe2", "space_group": "P-4m2", "property": "magnetic ordering temperature, exchange couplings and magnons", "method": {"name": "r²SCAN linear response, with a classical Monte Carlo", "program": "The DFT code and UppASD 6.0.2", "known_error": "On insulators it came within a fifth of the measured ordering temperature for 10 of 16 in our first test, but within a quarter for only 3 of 11 in a second, where it gave 0.5 to 5 times the measured one."}, "notes": ["These values belong to the calculated collinear order, which may well not be the real one, and another order would have others.", "The spins are turned slightly, with all the electrons free to relax, and the energy is mapped on E = −Σ J e·e over pairs of unit vectors, so a positive J favours parallel spins.", "The response is on a k-mesh of 128 points, with 92 empty bands and a smearing of 0.05 eV.", "The model leaves out anisotropy, which can hold a collinear order against a small gain.", "The Curie–Weiss temperature is much rougher than an ordering temperature, and can have the wrong sign where couplings compete.", "A coupling's neighbours are the number of such pairs that an atom of its first site has, on average.", "For Cr, Mn, Fe and Ni, r²SCAN's couplings are about 1.1 to 1.7 times too strong (judging by Alaei et al., arXiv:2504.15764). Classical spins order too low, which partly hides that in the temperature.", "The values leave out spin–orbit coupling.", "The remaining notes are on the crystal's structure and ground state.", "r²SCAN's large moments can open a gap in a chalcogenide or pnictide of Fe, Co or Ni that is really a metal, as FeSe is, though a real gap may also be over twice as wide.", "r²SCAN+rVV10 can choose the wrong magnetic order, or give one to a crystal that really has none."], "caution": "Some of these results are doubtful; see the notes after them.", "values": {"neel_temperature_K": null, "mean_field_temperature_K": null, "curie_weiss_temperature_K": -1340, "model_keeps_the_order": false, "magnon_bandwidth_meV": null, "mean_spins_with_what_they_induce_μB": {"Mn": 4.3, "Fe": 3.55}, "chief_couplings": [{"pair": "Mn–Fe", "distance_Å": 2.91, "neighbours": 2, "spins": "opposed", "J_meV": -95.7}, {"pair": "Mn–Fe", "distance_Å": 2.91, "neighbours": 2, "spins": "parallel", "J_meV": -27.1}, {"pair": "Mn–Fe", "distance_Å": 6.94, "neighbours": 4, "spins": "opposed", "J_meV": -0.7}, {"pair": "Mn–Fe", "distance_Å": 6.94, "neighbours": 4, "spins": "parallel", "J_meV": -0.3}, {"pair": "Mn–Mn", "distance_Å": 4.12, "neighbours": 4, "spins": "opposed", "J_meV": -17.2}, {"pair": "Mn–Mn", "distance_Å": 5.83, "neighbours": 2, "spins": "parallel", "J_meV": -18.2}, {"pair": "Mn–Mn", "distance_Å": 5.83, "neighbours": 2, "spins": "parallel", "J_meV": -5.7}, {"pair": "Fe–Fe", "distance_Å": 4.12, "neighbours": 4, "spins": "opposed", "J_meV": -22.4}]}, "structure": {"cell": {"a": 4.12, "c": 6.298}, "sites": [["Mn", "1a", 0, 0, 0], ["Fe", "1b", 0.5, 0.5, 0], ["Te", "2g", 0, 0.5, 0.2716]], "relaxed_in": "r²SCAN+rVV10", "starting_structure": "a calculated one from the Alexandria database"}, "ground_state": {"method": "r²SCAN+rVV10", "program": "dft", "energy_above_hull_meV_per_atom": 71, "magnetic_order": "antiferromagnetic", "kind_of_order_is_decided_in_this_method": false}, "notes_on_the_results": {"notes": ["In this calculation it is an insulator.", "All of one atom's couplings add up to: Mn +165, Fe +224 meV. In such a sum each counts as positive where it favours this order. The model fades them out between 7 and 14 Å, and each sum is of the faded ones, though the chief couplings are given whole. Pairs that the crystal's symmetry relates have different couplings in this order, which no Heisenberg model on a rigid lattice would give. One cause may be that the order strains the cell, so that the pairs' lengths differ from those listed by up to 0.16 Å. The couplings are therefore averaged, and then add up to: Mn +29.0, Fe +87.7 meV. In the model, parallel spins lie 204 meV per spin above this order, with the structure held.", "Cooled in UppASD, the model ends in another collinear order, 44 meV per spin below this order. That gain is 60.1% of the cooled state's energy. In that state the Mn–Fe pairs at 2.91 Å that are parallel in this order have a mean cosine of −1.00, and the Fe–Fe pairs at 4.12 Å that are opposed in this order have a mean cosine of +1.00. That is for the averaged couplings. With those that were calculated, a small turn lowers this order's energy.", "In a classical Monte Carlo (UppASD) the cooled state orders at 142 K, against 565 K in mean field. Since that state isn't the collinear order that was calculated, neither of its temperatures is given as a value. Couplings from small turns may not hold so far from the calculated order, so they suggest only that turning some spins would lower it. The order's stiffness depends on distant couplings, which fade out of the model between 7 and 14 Å, so the Monte Carlo's figure is rough.", "With the same couplings, quantum spins that all had one S would have mean-field and Curie–Weiss temperatures (S + 1)/S times as large as these classical ones. But the model's moments differ in size, and if the real spins do too, no such factor holds.", "The remaining notes are on the crystal's structure and ground state.", "The magnetic order is undecided, since the states that were compared may fill their orbitals differently.", "In its magnetic order, a distortion strains the crystal by up to 2.7%, which is averaged out in the structure that is given."]}, "run_times": {"this_property": ["r²SCAN single point (8 atoms, 75 k-points, spin-polarised, light settings): 10 s on 4 vCPUs (AMD EPYC).", "r²SCAN single point with exchange couplings (8 atoms, 128 k-points, spin-polarised): 4.5 min on 16 vCPUs (AMD EPYC).", "UppASD, classical Heisenberg Monte Carlo temperature scan with the model's ground state (4 spins and 432 couplings per cell, supercells of some thousands of spins): 26 s on 16 vCPUs (AMD EPYC).", "Together these used 79 vCPU-minutes."]}}